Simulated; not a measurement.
{"formula": "ZrWCr", "space_group": "Imma", "property": "magnetic ordering temperature, exchange couplings and magnons", "method": {"name": "r²SCAN linear response, with a classical Monte Carlo", "program": "The DFT code and UppASD 6.0.2"}, "notes": ["The spins are turned slightly, with all the electrons free to relax, and the energy is mapped on E = −Σ J e·e over pairs of unit vectors, so a positive J favours parallel spins.", "The Curie–Weiss temperature is much rougher than an ordering temperature, and can have the wrong sign where couplings compete.", "A coupling's neighbours are the number of such pairs that an atom of its first site has, on average.", "The values leave out spin–orbit coupling.", "The remaining notes are on the crystal's structure and ground state.", "r²SCAN puts the magnetic metals Cr, Fe and Co too low in energy beside many of their compounds, so one that has been made can seem unstable, most of all where that element is among its competing phases.", "r²SCAN can give a metal moments that are too large, or that the real one lacks, and can choose the wrong order."], "caution": "Some of these results are doubtful; see the notes after them.", "structure": {"cell": {"a": 5.202, "b": 5.261, "c": 7.511}, "sites": [["Zr", "4e", 0, 0.25, 0.6248], ["W", "4a", 0, 0, 0], ["Cr", "4c", 0.25, 0.25, 0.25]], "relaxed_in": "r²SCAN", "starting_structure": "a calculated one from the Materials Project"}, "values": {"neel_temperature_K": 383, "mean_field_temperature_K": 755, "curie_weiss_temperature_K": -728, "model_keeps_the_order": true, "magnon_bandwidth_meV": 217, "fastest_magnon_speed_km_per_s": 83, "slowest_magnon_speed_km_per_s": 51, "mean_spins_by_hirshfeld_partitioning_μB": {"Cr": 1.82}, "chief_couplings": [{"pair": "Cr–Cr", "distance_Å": 2.6, "neighbours": 2, "spins": "opposed", "J_meV": -87.0}, {"pair": "Cr–Cr", "distance_Å": 4.59, "neighbours": 4, "spins": "parallel", "J_meV": -3.6}, {"pair": "Cr–Cr", "distance_Å": 5.2, "neighbours": 2, "spins": "parallel", "J_meV": -7.5}, {"pair": "Cr–Cr", "distance_Å": 5.27, "neighbours": 4, "spins": "opposed", "J_meV": -12.3}, {"pair": "Cr–Cr", "distance_Å": 5.27, "neighbours": 6, "spins": "67% opposed", "J_meV": 7.2}, {"pair": "Cr–Cr", "distance_Å": 5.87, "neighbours": 4, "spins": "opposed", "J_meV": 2.6}, {"pair": "Cr–Cr", "distance_Å": 7.4, "neighbours": 4, "spins": "parallel", "J_meV": 2.5}]}, "ground_state": {"method": "r²SCAN", "program": "dft", "energy_above_hull_meV_per_atom": 93, "magnetic_order": "antiferromagnetic"}, "notes_on_the_results": {"notes": ["The state that began with all its spins parallel has lost its moments, and lies 49 meV per spin above this order in r²SCAN, which is far less than parallel spins do in the model. So its spins don't follow the model, and none of these values can be relied on.", "In this calculation it is a metal. The spins of Cr are given the atoms' own moments, by Hirshfeld's partitioning, since the DFT code's figure for the moment that turns with each is much smaller, or of the other sign. The magnons depend on that choice, and are rough.", "All of one atom's couplings add up to: Cr +195 meV. In such a sum each counts as positive where it favours this order. The model fades them out between 12 and 24 Å, and each sum is of the faded ones, though the chief couplings are given whole. In the model, parallel spins lie 192 meV per spin above this order, with the structure held.", "In the model this order is stable against every small turn, so no spiral, canting or other order lies lower.", "Couplings that oppose this order cancel 32% of those that favour it. The Monte Carlo's figure is sensitive to errors in that share.", "The magnons are from linear spin-wave theory without anisotropy. The higher magnons would be broadened by the electrons' spin flips.", "The response is on a k-mesh of 500 points, with a smearing of 0.1 eV.", "A metal's distant couplings converge slowly. In our test on 142 metals of up to 16 atoms, by the force theorem, a k-mesh 1.5 times as fine, with the couplings faded out by 36 Å, changed the mean-field temperature by a median 1%. It changed those stiffnesses and magnon speeds that we would give as values by a median 3%, and one in ten by over 14%, and it reversed the order's stability against small turns in 9 of the metals."]}, "run_times": {"this_property": ["r²SCAN single point (12 atoms, 72 k-points, spin-polarised, light settings): 17 s on 4 vCPUs (AMD EPYC).", "r²SCAN single point with exchange couplings (12 atoms, 500 k-points, spin-polarised): 4.7 min on 16 vCPUs (Intel Xeon).", "UppASD, classical Heisenberg Monte Carlo temperature scan with the model's ground state and spin waves (4 spins and 2,264 couplings per cell, supercells of some thousands of spins): 3.7 min on 4 vCPUs (AMD EPYC).", "Together these used 90 vCPU-minutes."]}}